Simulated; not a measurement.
{"material": "amorphous SiO₂/largely crystalline HfO₂ with an oxide layer of Al", "family": "dipole layers between amorphous silica and largely crystalline hafnia", "design": {"dopant": "Al", "codopant": null, "share": 50}, "added_cations_1e14_per_cm2": {"Al": 7.26}, "method": "Learned potentials made this structure. NEP89 quenched the two films, and PET-MAD relaxed them, and then, with every mass set to 25 u, melted the middle of the stack at 5000 K, held it at 3200 K for 4.5 ps, cooled it to 1400 K in 9 ps and then to 100 K, and relaxed it. r²SCAN at 500 eV (PAW, Γ point, dipole correction) then relaxed it for up to 12 steps, towards 0.12 eV/Å. Atoms tagged 0 stayed where the potentials put them, and those tagged 2 moved as one body. The undoped stacks' and crystalline oxides' values were calculated beforehand in the DFT code, with the same PAW files. A threshold shift is the vacuum step of a blank, which is the same stack with a layer of HfO₂, less this stack's.", "check_against_measurements": "This method missed its check: for six elements, differences between mean shifts were 0.32 V off, where 0.25 was allowed and predicting no change gives 0.44. That supports a large change's direction, and not its size. The other quantities are unchecked. Measured with Al alone, in other stacks: +40 mV for each 10¹⁴/cm² (Suarez-Segovia et al., IEEE Electron Device Letters), and +0.12 V for 0.56 nm of its oxide (Zheng et al., IEEE Transactions on Electron Devices, 2022).", "limits": "There is no silicon channel, gate metal or fixed charge, and the layer was put at the interface by hand. The potentials have no explicit long-range electrostatics. PET-MAD's energies favour large dipoles more than r²SCAN's do, so it probably exaggerates differences between layers. The slab's free faces can set its gap. The melt's height is fixed by an assumed volume for each oxide, which the added thickness mostly repeats.", "note": "This is one small glass. Its step scatters from glass to glass by 0.6 to 1.2 V, depending on the layer, so only the mean of many is a prediction. A state's shares are as the DFT code divides it among the atoms, and another division would give other shares.", "zero_of_the_shifts": "The blank only adds HfO₂ to HfO₂, which should shift nothing, yet its vacuum step lies 0.26 ± 0.05 V from that of the stack with no layer, for an unknown cause. So the zero of these shifts is unsure by about that much, and those from the blank were mostly more negative than the measured ones.", "threshold_shift_of_all_cells_V": {"mean": 0.183, "standard_error": 0.08, "cells": 128, "mean_from_the_stack_with_no_layer": 0.448}, "r2SCAN": {"vacuum_step_hafnia_less_silica_eV": -1.607, "slab_gap_eV": 4.188, "highest_filled_state_shares": {"O": 0.96, "Si": 0.01, "Hf": 0.01, "Al": 0.02}, "lowest_empty_state_shares": {"O": 0.4, "Si": 0.0, "Hf": 0.59, "Al": 0.0}, "threshold_shift_V": -0.011, "largest_force_left_eV_per_angstrom": 0.107, "dopants": {"Al": {"effective_coordination_number": 4.14, "oxygen_bond_angstrom": 1.815, "share_of_its_oxygens_on_Si": 0.33, "share_of_its_oxygens_on_Hf": 0.62}}, "Si_O_Si_bridges": 43, "oxygens_on_one_Si": 10, "O_O_bonds": 0}, "structure_from_the_learned_potentials": {"cell_angstrom": [10.5, 10.5, 29.0], "elements": "O O O O O O Si Si O Si Si O Si Si O O O Si O O O O O Si O Si O O O O O O Si O O Si Si Si O Si O O O O Si O O O Si O O Si Si Si O Si O O O Si O Si O O O Si O O O Si O O O Hf O Hf O O Hf O O O O O Hf Hf O O O O O O Hf O Hf O O O O Hf O O O O O O Hf Hf Hf Hf O O Hf O O O Hf Hf O O O Hf O O O Hf Hf Hf O Hf O O O Hf Hf O O Hf O O O O O Hf O Al Al O Al O O Al O O Al O Al O O O Al O Al O", "tags": "01001011010111000000111110000110010111011001010100001110001000111111111121122112221212221211211211112221111212112222212221212222212112111211211111111111111111111111", "positions_angstrom": [[6.141, 8.973, 7.628], [9.95, 0.847, 13.791], [9.391, 1.949, 9.388], [10.166, 5.298, 6.582], [0.903, 7.728, 10.168], [6.963, 2.756, 8.741], [8.344, 3.251, 9.555], [10.209, 10.323, 12.558], [1.742, 6.793, 5.81], [4.436, 8.814, 10.855], [8.683, 5.002, 7.188], [8.982, 0.152, 11.487], [10.003, 2.444, 14.003], [2.676, 0.495, 11.899], [5.403, 3.307, 6.783], [3.148, 7.397, 7.987], [1.824, 9.548, 8.311], [3.17, 6.574, 6.582], [3.683, 3.306, 8.761], [4.172, 9.455, 9.377], [5.754, 9.391, 11.704], [8.449, 2.923, 14.157], [9.22, 6.629, 11.274], [3.548, 3.061, 10.38], [4.456, 7.166, 10.691], [0.199, 6.823, 6.332], [8.494, 9.266, 6.904], [4.538, 7.1, 5.854], [6.724, 8.22, 5.333], [10.482, 3.101, 12.59], [0.558, 2.715, 15.215], [7.877, 6.436, 6.967], [0.592, 8.653, 8.898], [0.623, 5.126, 10.911], [10.077, 9.801, 9.382], [9.04, 0.392, 9.882], [0.355, 6.679, 11.247], [6.045, 10.085, 13.155], [7.638, 0.006, 9.142], [7.998, 5.538, 11.517], [2.803, 0.898, 13.457], [3.407, 5.007, 6.834], [8.854, 4.558, 8.762], [1.972, 4.572, 13.172], [5.357, 8.448, 6.271], [7.629, 5.823, 13.056], [4.016, 9.436, 6.613], [3.694, 1.488, 10.957], [8.147, 7.855, 6.122], [7.968, 3.675, 6.503], [6.979, 1.038, 6.795], [7.304, 10.127, 7.616], [1.133, 3.974, 11.909], [5.182, 5.73, 10.261], [6.411, 1.164, 13.231], [4.506, 4.257, 7.749], [0.11, 7.644, 7.734], [5.345, 5.358, 8.663], [7.24, 9.158, 13.92], [3.329, 9.028, 8.062], [9.567, 7.525, 5.354], [6.842, 2.643, 7.131], [8.18, 3.935, 11.051], [10.138, 8.895, 13.31], [3.231, 9.453, 11.729], [6.989, 2.22, 14.453], [4.444, 4.383, 10.931], [8.888, 5.594, 17.868], [6.705, 6.01, 10.674], [1.878, 6.08, 13.757], [1.348, 6.973, 12.512], [2.027, 3.152, 10.888], [10.327, 3.608, 23.665], [2.354, 7.154, 16.395], [1.526, 2.859, 17.767], [10.325, 10.298, 22.14], [5.076, 9.18, 21.853], [6.872, 10.422, 19.992], [6.998, 4.099, 18.356], [5.075, 6.458, 21.653], [5.076, 3.928, 21.843], [6.823, 3.609, 23.663], [2.948, 0.758, 16.173], [8.575, 9.183, 21.847], [5.088, 1.57, 19.578], [6.825, 5.047, 22.133], [10.328, 6.414, 23.605], [10.323, 1.165, 23.617], [8.458, 0.033, 18.069], [1.574, 9.178, 21.848], [5.212, 0.113, 18.131], [10.382, 2.658, 19.761], [1.574, 7.706, 23.237], [3.277, 0.063, 19.895], [3.298, 9.893, 17.888], [8.576, 3.933, 21.851], [7.659, 7.878, 18.348], [3.331, 3.656, 16.045], [10.349, 5.315, 19.965], [1.599, 6.675, 19.549], [5.083, 1.207, 21.656], [8.575, 6.461, 21.651], [3.322, 8.854, 23.667], [1.356, 0.105, 18.038], [3.062, 5.292, 19.91], [10.311, 7.906, 19.485], [4.894, 5.037, 15.498], [1.575, 2.459, 23.242], [10.23, 9.42, 18.015], [5.075, 7.707, 23.24], [5.854, 6.971, 14.844], [6.884, 2.51, 19.785], [10.328, 5.045, 22.134], [3.326, 6.412, 23.609], [1.58, 6.456, 21.651], [10.324, 8.856, 23.664], [3.325, 10.292, 22.139], [8.693, 6.682, 19.632], [6.825, 6.415, 23.608], [6.826, 8.856, 23.666], [8.576, 1.213, 21.656], [1.529, 1.45, 19.584], [1.577, 3.926, 21.847], [1.434, 5.504, 17.84], [3.327, 3.606, 23.664], [3.326, 5.044, 22.134], [8.574, 7.711, 23.235], [5.077, 2.461, 23.238], [3.328, 1.164, 23.608], [8.607, 1.421, 19.56], [1.571, 1.206, 21.659], [2.589, 8.056, 18.512], [6.695, 9.165, 16.492], [6.826, 10.299, 22.141], [10.367, 4.072, 18.294], [7.302, 1.14, 15.61], [3.944, 5.86, 17.119], [8.576, 2.46, 23.242], [8.6, 7.254, 15.384], [10.277, 0.105, 19.992], [6.83, 1.166, 23.616], [5.152, 3.337, 18.166], [3.961, 8.578, 16.467], [3.256, 4.182, 18.163], [8.659, 2.977, 17.988], [7.456, 7.208, 14.064], [5.393, 8.547, 15.485], [1.055, 0.28, 11.692], [2.101, 2.375, 16.014], [1.894, 8.871, 15.004], [3.298, 6.255, 14.585], [7.961, 10.042, 15.533], [6.578, 5.399, 16.782], [4.792, 9.71, 14.237], [0.064, 8.346, 15.035], [9.6, 9.643, 15.97], [6.869, 9.662, 18.277], [3.272, 2.559, 19.599], [0.858, 6.5, 14.961], [7.113, 5.306, 19.914], [7.836, 6.694, 16.85], [0.52, 7.941, 16.912], [3.02, 10.204, 14.709], [5.936, 3.421, 14.786]]}, "structure_after_r2SCAN": {"cell_angstrom": [10.5, 10.5, 29.0], "elements": "O O O O O O Si Si O Si Si O Si Si O O O Si O O O O O Si O Si O O O O O O Si O O Si Si Si O Si O O O O Si O O O Si O O Si Si Si O Si O O O Si O Si O O O Si O O O Si O O O Hf O Hf O O Hf O O O O O Hf Hf O O O O O O Hf O Hf O O O O Hf O O O O O O Hf Hf Hf Hf O O Hf O O O Hf Hf O O O Hf O O O Hf Hf Hf O Hf O O O Hf Hf O O Hf O O O O O Hf O Al Al O Al O O Al O O Al O Al O O O Al O Al O", "tags": "01001011010111000000111110000110010111011001010100001110001000111111111121122112221212221211211211112221111212112222212221212222212112111211211111111111111111111111", "positions_angstrom": [[6.141, 8.973, 7.628], [10.011, 0.851, 13.733], [9.391, 1.949, 9.388], [10.166, 5.298, 6.582], [0.946, 7.726, 10.141], [6.963, 2.756, 8.741], [8.346, 3.243, 9.545], [10.25, 10.329, 12.494], [1.742, 6.793, 5.81], [4.445, 8.79, 10.835], [8.683, 5.002, 7.188], [8.991, 0.17, 11.472], [10.031, 2.452, 13.918], [2.703, 0.488, 11.834], [5.403, 3.307, 6.783], [3.148, 7.397, 7.987], [1.824, 9.548, 8.311], [3.17, 6.574, 6.582], [3.683, 3.306, 8.761], [4.172, 9.455, 9.377], [5.787, 9.373, 11.623], [8.485, 2.93, 14.087], [9.252, 6.595, 11.161], [3.58, 3.033, 10.365], [4.456, 7.145, 10.686], [0.199, 6.823, 6.332], [8.494, 9.266, 6.904], [4.538, 7.1, 5.854], [6.724, 8.22, 5.333], [10.479, 3.1, 12.495], [0.583, 2.756, 15.121], [7.877, 6.436, 6.967], [0.592, 8.653, 8.898], [0.673, 5.097, 10.807], [10.077, 9.801, 9.382], [9.041, 0.396, 9.87], [0.382, 6.641, 11.167], [6.108, 10.115, 13.038], [7.638, 0.006, 9.142], [8.03, 5.522, 11.467], [2.829, 0.933, 13.377], [3.407, 5.007, 6.834], [8.854, 4.558, 8.762], [1.995, 4.537, 13.091], [5.357, 8.448, 6.271], [7.738, 5.825, 13.013], [4.016, 9.436, 6.613], [3.744, 1.456, 10.904], [8.147, 7.855, 6.122], [7.968, 3.675, 6.503], [6.979, 1.038, 6.795], [7.304, 10.127, 7.616], [1.15, 3.95, 11.828], [5.187, 5.711, 10.262], [6.468, 1.197, 13.053], [4.506, 4.257, 7.749], [0.11, 7.644, 7.734], [5.345, 5.358, 8.663], [7.314, 9.207, 13.799], [3.329, 9.028, 8.062], [9.567, 7.525, 5.354], [6.842, 2.643, 7.131], [8.18, 3.915, 11.038], [10.187, 8.884, 13.208], [3.251, 9.434, 11.725], [7.009, 2.236, 14.3], [4.462, 4.357, 10.933], [8.942, 5.618, 17.683], [6.706, 5.996, 10.679], [1.924, 6.05, 13.654], [1.381, 6.932, 12.421], [2.052, 3.092, 10.851], [10.372, 3.658, 23.474], [2.422, 7.168, 16.256], [1.589, 2.873, 17.603], [10.37, 10.348, 21.949], [5.12, 9.23, 21.662], [6.918, 10.46, 19.812], [7.042, 4.127, 18.177], [5.12, 6.508, 21.462], [5.121, 3.978, 21.652], [6.868, 3.659, 23.472], [3.01, 0.79, 16.048], [8.62, 9.233, 21.656], [5.135, 1.607, 19.39], [6.87, 5.097, 21.942], [10.372, 6.464, 23.414], [10.368, 1.215, 23.426], [8.486, 0.077, 17.884], [1.619, 9.228, 21.657], [5.261, 0.12, 17.969], [10.428, 2.696, 19.563], [1.619, 7.756, 23.046], [3.324, 0.104, 19.723], [3.345, 9.907, 17.734], [8.621, 3.983, 21.66], [7.729, 7.904, 18.175], [3.376, 3.687, 15.88], [10.394, 5.335, 19.773], [1.635, 6.696, 19.367], [5.128, 1.257, 21.465], [8.62, 6.511, 21.46], [3.367, 8.904, 23.476], [1.401, 0.107, 17.882], [3.111, 5.328, 19.732], [10.362, 7.934, 19.329], [4.947, 5.068, 15.323], [1.62, 2.509, 23.051], [10.265, 9.442, 17.863], [5.119, 7.757, 23.049], [5.922, 7.024, 14.68], [6.927, 2.548, 19.605], [10.372, 5.095, 21.943], [3.371, 6.462, 23.418], [1.624, 6.506, 21.46], [10.368, 8.906, 23.473], [3.37, 10.342, 21.948], [8.753, 6.699, 19.449], [6.869, 6.465, 23.417], [6.87, 8.906, 23.475], [8.621, 1.263, 21.465], [1.574, 1.484, 19.394], [1.622, 3.976, 21.656], [1.495, 5.527, 17.663], [3.371, 3.656, 23.473], [3.371, 5.094, 21.943], [8.619, 7.761, 23.044], [5.122, 2.511, 23.047], [3.373, 1.214, 23.417], [8.649, 1.468, 19.367], [1.616, 1.256, 21.468], [2.66, 8.062, 18.358], [6.755, 9.183, 16.347], [6.87, 10.349, 21.95], [10.415, 4.089, 18.084], [7.264, 1.15, 15.464], [4.022, 5.879, 16.959], [8.62, 2.51, 23.051], [8.679, 7.291, 15.247], [10.308, 0.147, 19.806], [6.874, 1.216, 23.425], [5.201, 3.354, 17.98], [4.025, 8.601, 16.318], [3.311, 4.208, 17.999], [8.698, 3.005, 17.802], [7.54, 7.268, 13.926], [5.454, 8.577, 15.346], [1.084, 0.284, 11.614], [2.159, 2.401, 15.852], [1.957, 8.887, 14.882], [3.366, 6.264, 14.42], [8.016, 10.091, 15.419], [6.637, 5.421, 16.601], [4.862, 9.766, 14.128], [0.118, 8.353, 14.928], [9.652, 9.666, 15.837], [6.913, 9.688, 18.116], [3.321, 2.592, 19.431], [0.926, 6.495, 14.859], [7.164, 5.337, 19.728], [7.89, 6.715, 16.684], [0.586, 7.966, 16.782], [3.084, 10.221, 14.6], [5.955, 3.442, 14.59]]}, "run_times": ["melt and quench of 2 cells with the learned potential PET-MAD, 64 runs (164 atoms): 2,243 to 5,578 s each on 4 vCPUs (AMD EPYC, Intel Xeon).", "r²SCAN relaxation, 128 runs (164 atoms): 92 to 671 s each on 16 vCPUs (AMD EPYC, Intel Xeon).", "HSE06 single point, 4 runs (164 atoms): 344 to 856 s each on 16 vCPUs (AMD EPYC, Intel Xeon)."]}